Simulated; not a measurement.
{"material": "amorphous Si₁O₀.₈N₀.₈ on InAs", "family": "amorphous insulators on silicon, germanium and other cubic channels", "design": {"channel": "InAs", "host": "Si", "guest": null, "share": 0.4, "nitrogen": 0.5}, "what": "one periodic stack of amorphous Si₁O₀.₈N₀.₈ and InAs(001), with two interfaces", "formula": "In48As40N62O63Si72", "method": "A stack is periodic, with two abrupt interfaces on InAs(001), and has no native oxide, interlayer, hydrogen or fixed charge. Both of the channel's faces end in In. The insulator has just enough extra anions to take the electrons of the faces' cut bonds. The insulator was melted and quenched between the faces by the learned potential PET-MAD, with every mass set to 25 u, under restraints that keep the channel whole, its back bonds free of anions, the anions apart and the film unpolarised. Then r²SCAN relaxed it for up to about eight steps at one k-point, with the channel's inner planes held, and lined up the two sides by the potentials at their atoms. The insulator's edges are medians over 5 cells of the glass alone, which PET-MAD quenched and r²SCAN relaxed. They are from PBE0 with 1/ε∞ of exact exchange, in one snapshot of PET-MAD's zero-point and 300 K vibrations. The channel's edges are HSE06's at r²SCAN's lattice, with the valence edge raised as spin–orbit coupling raises r²SCAN's. The code is our DFT code, but for the channel's lattice and spin–orbit shift and the glass's ε∞, which are VASP's.", "check_against_measurements": {"summary": "This method failed its check, against internal photoemission from one group on 12 channels and photoemission from seven groups on silicon. Between channels, a change in the insulator's conduction edge over the channel's valence edge was 0.68 eV off (root mean square), where 0.5 was allowed and predicting no change gives 0.70. A change of insulator was 0.69 eV off for electrons, against 0.64, and 0.87 for holes, against 0.92. Without silica, both were about twice as far off as predicting no change. Against internal photoemission, the conduction edges of insulators other than silica lay 0.5 eV too low on silicon, on average, and 0.5 eV too high on germanium. Barriers for holes were 0.7 eV too high on average, and Al₂O₃'s and HfO₂'s on silicon 0.9 to 2.3 eV too high. Nine of the alloy channels weren't compared, SiGe among them. The channel's gap, which the barrier for electrons subtracts, is unchecked, as are the density, the permittivity and the bonds.", "properties": {}}, "caveats": ["The potential feels no long-range field, and it sets where the ions near the interface end up, and so the interface's dipole. Melting eight pairs again in r²SCAN moved their mean barriers by up to 0.7 eV, and the standard errors leave that out.", "A stack has a gap if r²SCAN gives it over 0.3 eV at its one k-point. The others are averaged in, and the mean is unsound if they are the majority.", "By our own rule, a cell is partly crystallised if its cations' strongest Bragg peak is over half a perfect crystal's. Glassy ones have 0.15 to 0.4 of it, and some lie between.", "The hybrid's gaps of these glasses can miss those of real films by about 2 eV either way. Silica's is 9.9 eV against a measured 8.9 (Afanas'ev and Stesmans, 2000)."], "this_stack": {"electron_barrier_ev": 4.33, "hole_barrier_ev": 1.862, "r2scan_gap_at_one_k_point_ev": 0.021}, "mean_of_all_stacks": {"electron_barrier_ev": 4.072, "hole_barrier_ev": 2.12, "percent_with_a_gap": 50.0}, "partly_crystallised": false, "strongest_bragg_peak_of_the_cations": 0.12, "mean_atom_of_the_channel_faces": {"bonds_to_insulator_anions": 1.938, "bonds_to_insulator_cations": 0.125, "bonds_along_the_face": 0.125, "share_with_under_four_bonds": 0.125}, "largest_force_left_ev_angstrom": 0.148, "quench_ps": 13.8, "structure_from_learned_potential": {"lattice_angstrom": [[12.219, 0.0, 0.0], [0.0, 12.219, 0.0], [0.0, 0.0, 33.982]], "sites_fractional": [["In", 0.9991, 0.9922, 0.4317], ["In", 0.2665, 0.2758, 0.4428], ["In", 0.9825, 0.4897, 0.4459], ["In", 0.2118, 0.7132, 0.4501], ["In", 0.5343, 0.0032, 0.4407], ["In", 0.8046, 0.2533, 0.4544], ["In", 0.4939, 0.482, 0.4478], ["In", 0.7449, 0.706, 0.4582], ["As", 0.1271, 0.3825, 0.4007], ["As", 0.3903, 0.1345, 0.4052], ["As", 0.1318, 0.8587, 0.3995], ["As", 0.3733, 0.6242, 0.4079], ["As", 0.6407, 0.3656, 0.41], ["As", 0.8704, 0.1275, 0.3979], ["As", 0.6437, 0.8512, 0.4059], ["As", 0.8682, 0.618, 0.401], ["In", 0.0048, 0.2531, 0.3571], ["In", 0.2573, 0.0043, 0.3599], ["In", 0.9938, 0.7441, 0.3568], ["In", 0.2567, 0.5037, 0.3578], ["In", 0.5091, 0.2601, 0.3588], ["In", 0.745, 0.9912, 0.358], ["In", 0.5001, 0.7487, 0.3606], ["In", 0.7426, 0.4946, 0.358], ["As", 0.125, 0.125, 0.3146], ["As", 0.375, 0.375, 0.3146], ["As", 0.125, 0.625, 0.3146], ["As", 0.375, 0.875, 0.3146], ["As", 0.625, 0.125, 0.3146], ["As", 0.875, 0.375, 0.3146], ["As", 0.625, 0.625, 0.3146], ["As", 0.875, 0.875, 0.3146], ["In", 0.0, 0.0, 0.2697], ["In", 0.25, 0.25, 0.2697], ["In", 0.0, 0.5, 0.2697], ["In", 0.25, 0.75, 0.2697], ["In", 0.5, 0.0, 0.2697], ["In", 0.75, 0.25, 0.2697], ["In", 0.5, 0.5, 0.2697], ["In", 0.75, 0.75, 0.2697], ["As", 0.125, 0.375, 0.2247], ["As", 0.375, 0.125, 0.2247], ["As", 0.125, 0.875, 0.2247], ["As", 0.375, 0.625, 0.2247], ["As", 0.625, 0.375, 0.2247], ["As", 0.875, 0.125, 0.2247], ["As", 0.625, 0.875, 0.2247], ["As", 0.875, 0.625, 0.2247], ["In", 0.0, 0.25, 0.1798], ["In", 0.25, 0.0, 0.1798], ["In", 0.0, 0.75, 0.1798], ["In", 0.25, 0.5, 0.1798], ["In", 0.5, 0.25, 0.1798], ["In", 0.75, 0.0, 0.1798], ["In", 0.5, 0.75, 0.1798], ["In", 0.75, 0.5, 0.1798], ["As", 0.125, 0.125, 0.1348], ["As", 0.375, 0.375, 0.1348], ["As", 0.125, 0.625, 0.1348], ["As", 0.375, 0.875, 0.1348], ["As", 0.625, 0.125, 0.1348], ["As", 0.875, 0.375, 0.1348], ["As", 0.625, 0.625, 0.1348], ["As", 0.875, 0.875, 0.1348], ["In", 0.9889, 0.0092, 0.0897], ["In", 0.2456, 0.261, 0.0902], ["In", 0.9987, 0.5048, 0.0866], ["In", 0.247, 0.7527, 0.089], ["In", 0.5, 0.0054, 0.0888], ["In", 0.7498, 0.2495, 0.089], ["In", 0.4989, 0.502, 0.0894], ["In", 0.7505, 0.7476, 0.0901], ["As", 0.1542, 0.4051, 0.0404], ["As", 0.374, 0.141, 0.0458], ["As", 0.1129, 0.8739, 0.0471], ["As", 0.3956, 0.6474, 0.0424], ["As", 0.6171, 0.374, 0.0448], ["As", 0.8641, 0.1253, 0.0434], ["As", 0.6558, 0.9003, 0.0495], ["As", 0.8591, 0.6186, 0.0417], ["In", 0.0121, 0.2588, 0.0172], ["In", 0.2232, 0.0268, 0.0104], ["In", 0.9737, 0.7664, 0.9989], ["In", 0.3116, 0.5349, 0.984], ["In", 0.5014, 0.2558, 0.9945], ["In", 0.7845, 0.8927, 0.9798], ["In", 0.5232, 0.7966, 0.0037], ["In", 0.729, 0.4933, 0.9927], ["Si", 0.7092, 0.5273, 0.8209], ["O", 0.4937, 0.4171, 0.6087], ["O", 0.3466, 0.3984, 0.4765], ["N", 0.5307, 0.0106, 0.5975], ["O", 0.863, 0.6846, 0.9106], ["N", 0.799, 0.9377, 0.6841], ["N", 0.6284, 0.5466, 0.944], ["N", 0.9141, 0.7043, 0.6308], ["N", 0.813, 0.588, 0.8456], ["O", 0.07, 0.1019, 0.9876], ["O", 0.4478, 0.7049, 0.5277], ["O", 0.5567, 0.6026, 0.5819], ["O", 0.4846, 0.7152, 0.9366], ["N", 0.7859, 0.1692, 0.712], ["N", 0.5417, 0.9856, 0.7482], ["N", 0.9617, 0.5432, 0.7553], ["O", 0.0208, 0.0911, 0.8413], ["Si", 0.0844, 0.1128, 0.6531], ["Si", 0.5065, 0.0057, 0.5506], ["Si", 0.0788, 0.7774, 0.8519], ["O", 0.7427, 0.9078, 0.7803], ["Si", 0.952, 0.5635, 0.843], ["O", 0.5787, 0.2032, 0.7505], ["Si", 0.7872, 0.0701, 0.9061], ["Si", 0.1226, 0.054, 0.5102], ["O", 0.6168, 0.3269, 0.692], ["N", 0.6973, 0.1804, 0.8804], ["N", 0.8692, 0.6212, 0.4965], ["N", 0.29, 0.3701, 0.6221], ["O", 0.7411, 0.0627, 0.5501], ["N", 0.1936, 0.4664, 0.6751], ["N", 0.9989, 0.0074, 0.4923], ["N", 0.7952, 0.6094, 0.7013], ["Si", 0.2921, 0.9534, 0.6599], ["N", 0.2748, 0.5625, 0.5317], ["O", 0.0454, 0.8007, 0.6806], ["Si", 0.8397, 0.2092, 0.7583], ["Si", 0.5413, 0.6146, 0.5339], ["O", 0.4448, 0.538, 0.8993], ["O", 0.608, 0.6812, 0.7271], ["O", 0.3717, 0.345, 0.5512], ["Si", 0.282, 0.9265, 0.5712], ["Si", 0.1381, 0.5351, 0.5223], ["N", 0.7351, 0.5388, 0.7718], ["Si", 0.7998, 0.3315, 0.5456], ["O", 0.5477, 0.1345, 0.5332], ["O", 0.0087, 0.6799, 0.8299], ["Si", 0.0626, 0.5777, 0.7235], ["N", 0.002, 0.5477, 0.6789], ["N", 0.0863, 0.3548, 0.7568], ["Si", 0.9554, 0.5885, 0.9274], ["O", 0.804, 0.8941, 0.5038], ["Si", 0.5469, 0.7199, 0.8428], ["Si", 0.0751, 0.2245, 0.7521], ["Si", 0.9679, 0.4101, 0.7734], ["O", 0.1567, 0.1363, 0.7345], ["N", 0.6538, 0.6219, 0.5051], ["O", 0.1166, 0.2424, 0.6542], ["Si", 0.0386, 0.7596, 0.6357], ["Si", 0.8492, 0.8348, 0.7942], ["O", 0.2235, 0.0197, 0.4802], ["Si", 0.6122, 0.9267, 0.7874], ["Si", 0.6004, 0.5829, 0.7629], ["Si", 0.1121, 0.1552, 0.8673], ["N", 0.2851, 0.0173, 0.9543], ["N", 0.2853, 0.8892, 0.8993], ["N", 0.3828, 0.1422, 0.7848], ["N", 0.2613, 0.7934, 0.5016], ["N", 0.6942, 0.7346, 0.6461], ["O", 0.0542, 0.0902, 0.6081], ["Si", 0.3143, 0.8516, 0.8519], ["O", 0.8345, 0.0939, 0.6294], ["Si", 0.3876, 0.9458, 0.932], ["N", 0.2678, 0.8127, 0.6685], ["Si", 0.7032, 0.9803, 0.5098], ["N", 0.408, 0.7361, 0.8612], ["O", 0.0771, 0.435, 0.6155], ["N", 0.9224, 0.9645, 0.5669], ["Si", 0.2926, 0.0792, 0.8126], ["N", 0.9934, 0.2786, 0.9538], ["N", 0.3079, 0.9953, 0.6122], ["N", 0.1095, 0.0838, 0.9112], ["O", 0.009, 0.8818, 0.8717], ["O", 0.1255, 0.8557, 0.9455], ["Si", 0.7194, 0.3326, 0.8781], ["O", 0.8622, 0.3421, 0.7569], ["N", 0.0917, 0.6049, 0.4788], ["Si", 0.3159, 0.7098, 0.5371], ["O", 0.4003, 0.9115, 0.4557], ["O", 0.5908, 0.9251, 0.5241], ["N", 0.0463, 0.6579, 0.9562], ["O", 0.8956, 0.4917, 0.9539], ["O", 0.5816, 0.5495, 0.663], ["Si", 0.7088, 0.876, 0.6556], ["O", 0.4163, 0.4138, 0.6829], ["N", 0.496, 0.9796, 0.8997], ["Si", 0.5027, 0.5469, 0.6214], ["Si", 0.2778, 0.7147, 0.629], ["N", 0.9531, 0.3353, 0.4707], ["Si", 0.9307, 0.9148, 0.52], ["Si", 0.8469, 0.0639, 0.6805], ["O", 0.7749, 0.6773, 0.5662], ["N", 0.0018, 0.5152, 0.8875], ["O", 0.1064, 0.1919, 0.5104], ["N", 0.1784, 0.0242, 0.6722], ["Si", 0.3909, 0.6617, 0.9066], ["Si", 0.7723, 0.5883, 0.5301], ["Si", 0.4308, 0.0646, 0.6233], ["Si", 0.1527, 0.7227, 0.9336], ["Si", 0.481, 0.039, 0.8551], ["N", 0.9708, 0.9116, 0.7991], ["N", 0.7079, 0.995, 0.9368], ["O", 0.4782, 0.1716, 0.8675], ["N", 0.3702, 0.5946, 0.6345], ["O", 0.6987, 0.4018, 0.8378], ["Si", 0.6485, 0.204, 0.7092], ["O", 0.7826, 0.4633, 0.5462], ["N", 0.7706, 0.1747, 0.7972], ["O", 0.8982, 0.0944, 0.9305], ["Si", 0.1863, 0.9655, 0.9249], ["O", 0.7371, 0.9092, 0.6081], ["Si", 0.0234, 0.304, 0.5122], ["Si", 0.5333, 0.9959, 0.6968], ["N", 0.1858, 0.8283, 0.824], ["N", 0.3706, 0.9726, 0.8333], ["Si", 0.9499, 0.9797, 0.8446], ["N", 0.7306, 0.265, 0.508], ["Si", 0.7839, 0.7036, 0.8711], ["O", 0.5865, 0.8919, 0.6747], ["Si", 0.1637, 0.3569, 0.6405], ["Si", 0.1587, 0.7872, 0.7061], ["Si", 0.6674, 0.1863, 0.5424], ["Si", 0.0518, 0.9742, 0.5858], ["N", 0.4113, 0.0206, 0.6733], ["N", 0.5244, 0.4852, 0.7453], ["O", 0.0478, 0.6027, 0.549], ["O", 0.5612, 0.8232, 0.8118], ["Si", 0.8105, 0.0105, 0.5936], ["N", 0.1442, 0.6619, 0.6285], ["O", 0.6716, 0.754, 0.9665], ["Si", 0.8363, 0.6075, 0.7498], ["O", 0.1167, 0.4031, 0.5203], ["O", 0.8587, 0.7333, 0.7644], ["Si", 0.3598, 0.4479, 0.5217], ["Si", 0.6161, 0.682, 0.9319], ["O", 0.6813, 0.0525, 0.4714], ["N", 0.5883, 0.6084, 0.8146], ["O", 0.7967, 0.5468, 0.6289], ["Si", 0.1041, 0.5388, 0.6455], ["Si", 0.9927, 0.6669, 0.5107], ["Si", 0.1053, 0.0217, 0.7143], ["O", 0.1799, 0.0253, 0.7953], ["Si", 0.3995, 0.3232, 0.5984], ["N", 0.5462, 0.1558, 0.9467], ["O", 0.0736, 0.8633, 0.6096], ["Si", 0.7253, 0.1064, 0.8335], ["O", 0.7756, 0.3344, 0.9721], ["Si", 0.5706, 0.0145, 0.9421], ["Si", 0.3224, 0.4709, 0.6569], ["N", 0.1542, 0.979, 0.5518], ["N", 0.1361, 0.8995, 0.738], ["N", 0.3765, 0.9645, 0.5354], ["O", 0.5963, 0.1085, 0.682], ["O", 0.9656, 0.1589, 0.7621], ["O", 0.9928, 0.7975, 0.5167], ["O", 0.4423, 0.4118, 0.9615], ["N", 0.5934, 0.3509, 0.9037], ["Si", 0.1196, 0.9094, 0.7885], ["Si", 0.5338, 0.4251, 0.7039], ["N", 0.8191, 0.0217, 0.8593], ["N", 0.9629, 0.4339, 0.823], ["N", 0.8522, 0.346, 0.894], ["O", 0.9313, 0.2991, 0.5481], ["O", 0.4238, 0.1994, 0.6114], ["N", 0.1594, 0.6662, 0.7286], ["N", 0.2777, 0.6541, 0.9373], ["O", 0.2319, 0.1567, 0.8472], ["N", 0.6458, 0.7151, 0.8828], ["Si", 0.3185, 0.9213, 0.4919], ["Si", 0.8815, 0.5932, 0.6632], ["Si", 0.528, 0.4609, 0.9269], ["Si", 0.9753, 0.3804, 0.8698], ["Si", 0.8799, 0.3541, 0.9447], ["Si", 0.0189, 0.1422, 0.9453], ["O", 0.1375, 0.7127, 0.8865], ["O", 0.0641, 0.2809, 0.8718], ["N", 0.9892, 0.0746, 0.688], ["O", 0.4842, 0.5, 0.5153], ["O", 0.8147, 0.7999, 0.8396], ["Si", 0.7864, 0.6771, 0.613], ["N", 0.5925, 0.0428, 0.8198], ["Si", 0.507, 0.1098, 0.7728], ["N", 0.4848, 0.9332, 0.9698], ["Si", 0.6662, 0.6485, 0.6852], ["Si", 0.5621, 0.2134, 0.9021], ["N", 0.2941, 0.7787, 0.5818], ["O", 0.7178, 0.2651, 0.5779]]}, "structure_after_r2scan": {"lattice_angstrom": [[12.219, 0.0, 0.0], [0.0, 12.219, 0.0], [0.0, 0.0, 33.982]], "sites_fractional": [["In", 0.9938, 0.9875, 0.4327], ["In", 0.259, 0.2709, 0.4438], ["In", 0.9735, 0.482, 0.4461], ["In", 0.1999, 0.7061, 0.4516], ["In", 0.5218, 0.9974, 0.4413], ["In", 0.7911, 0.2489, 0.4558], ["In", 0.4906, 0.481, 0.4519], ["In", 0.7328, 0.7033, 0.4604], ["As", 0.1219, 0.3793, 0.4012], ["As", 0.3846, 0.1327, 0.4056], ["As", 0.1268, 0.8545, 0.4003], ["As", 0.3686, 0.6204, 0.4104], ["As", 0.6352, 0.3654, 0.4113], ["As", 0.866, 0.1246, 0.3993], ["As", 0.6373, 0.8484, 0.4068], ["As", 0.8614, 0.6181, 0.4029], ["In", 0.0005, 0.249, 0.3577], ["In", 0.2535, 0.0011, 0.3605], ["In", 0.9892, 0.7404, 0.3573], ["In", 0.2549, 0.5011, 0.3589], ["In", 0.5065, 0.2583, 0.3595], ["In", 0.7421, 0.9883, 0.3587], ["In", 0.495, 0.7443, 0.3613], ["In", 0.7402, 0.4929, 0.3588], ["As", 0.125, 0.125, 0.3146], ["As", 0.375, 0.375, 0.3146], ["As", 0.125, 0.625, 0.3146], ["As", 0.375, 0.875, 0.3146], ["As", 0.625, 0.125, 0.3146], ["As", 0.875, 0.375, 0.3146], ["As", 0.625, 0.625, 0.3146], ["As", 0.875, 0.875, 0.3146], ["In", 0.0, 0.0, 0.2697], ["In", 0.25, 0.25, 0.2697], ["In", 0.0, 0.5, 0.2697], ["In", 0.25, 0.75, 0.2697], ["In", 0.5, 0.0, 0.2697], ["In", 0.75, 0.25, 0.2697], ["In", 0.5, 0.5, 0.2697], ["In", 0.75, 0.75, 0.2697], ["As", 0.125, 0.375, 0.2247], ["As", 0.375, 0.125, 0.2247], ["As", 0.125, 0.875, 0.2247], ["As", 0.375, 0.625, 0.2247], ["As", 0.625, 0.375, 0.2247], ["As", 0.875, 0.125, 0.2247], ["As", 0.625, 0.875, 0.2247], ["As", 0.875, 0.625, 0.2247], ["In", 0.0, 0.25, 0.1798], ["In", 0.25, 0.0, 0.1798], ["In", 0.0, 0.75, 0.1798], ["In", 0.25, 0.5, 0.1798], ["In", 0.5, 0.25, 0.1798], ["In", 0.75, 0.0, 0.1798], ["In", 0.5, 0.75, 0.1798], ["In", 0.75, 0.5, 0.1798], ["As", 0.125, 0.125, 0.1348], ["As", 0.375, 0.375, 0.1348], ["As", 0.125, 0.625, 0.1348], ["As", 0.375, 0.875, 0.1348], ["As", 0.625, 0.125, 0.1348], ["As", 0.875, 0.375, 0.1348], ["As", 0.625, 0.625, 0.1348], ["As", 0.875, 0.875, 0.1348], ["In", 0.9864, 0.0099, 0.0897], ["In", 0.2438, 0.2627, 0.0897], ["In", 0.9968, 0.5059, 0.0861], ["In", 0.2461, 0.7527, 0.0887], ["In", 0.4972, 0.0066, 0.089], ["In", 0.7462, 0.2522, 0.0894], ["In", 0.4948, 0.5054, 0.0893], ["In", 0.7483, 0.7502, 0.0895], ["As", 0.147, 0.4018, 0.0395], ["As", 0.3683, 0.1379, 0.046], ["As", 0.1051, 0.8688, 0.0476], ["As", 0.3882, 0.6446, 0.0418], ["As", 0.6097, 0.3721, 0.0461], ["As", 0.8529, 0.1196, 0.0441], ["As", 0.6532, 0.9044, 0.0489], ["As", 0.8523, 0.615, 0.042], ["In", 0.0012, 0.2555, 0.0182], ["In", 0.213, 0.0251, 0.0121], ["In", 0.9643, 0.7647, 0.9987], ["In", 0.2963, 0.5255, 0.985], ["In", 0.4941, 0.2538, 0.9954], ["In", 0.774, 0.8839, 0.9784], ["In", 0.5141, 0.7942, 0.0052], ["In", 0.7185, 0.4892, 0.9931], ["Si", 0.6924, 0.5197, 0.8224], ["O", 0.4741, 0.4083, 0.6102], ["O", 0.3351, 0.3944, 0.4778], ["N", 0.5126, 0.0, 0.5997], ["O", 0.8475, 0.6775, 0.9116], ["N", 0.779, 0.9302, 0.6853], ["N", 0.6151, 0.5406, 0.9453], ["N", 0.8934, 0.6965, 0.6326], ["N", 0.7964, 0.5809, 0.8468], ["O", 0.0577, 0.0973, 0.9893], ["O", 0.4318, 0.6977, 0.5306], ["O", 0.5413, 0.5949, 0.5849], ["O", 0.4703, 0.7084, 0.938], ["N", 0.7657, 0.161, 0.7131], ["N", 0.5248, 0.9783, 0.7499], ["N", 0.9434, 0.5354, 0.757], ["O", 0.0045, 0.0824, 0.8432], ["Si", 0.0654, 0.1047, 0.6542], ["Si", 0.4889, 0.9995, 0.5524], ["Si", 0.0639, 0.7687, 0.8529], ["O", 0.7266, 0.9016, 0.7819], ["Si", 0.9354, 0.5553, 0.8437], ["O", 0.5624, 0.1966, 0.7521], ["Si", 0.7732, 0.0651, 0.9073], ["Si", 0.105, 0.0475, 0.5121], ["O", 0.5984, 0.3205, 0.6922], ["N", 0.6824, 0.1732, 0.8817], ["N", 0.8519, 0.6154, 0.4984], ["N", 0.2717, 0.3589, 0.6243], ["O", 0.7238, 0.055, 0.5516], ["N", 0.1741, 0.4582, 0.6761], ["N", 0.9821, 0.0008, 0.4934], ["N", 0.7756, 0.6005, 0.7029], ["Si", 0.2727, 0.9449, 0.6613], ["N", 0.2587, 0.5558, 0.5335], ["O", 0.026, 0.7918, 0.6821], ["Si", 0.82, 0.2024, 0.7593], ["Si", 0.525, 0.6076, 0.5367], ["O", 0.4307, 0.5307, 0.9012], ["O", 0.5879, 0.673, 0.7288], ["O", 0.3519, 0.3362, 0.5525], ["Si", 0.2633, 0.9181, 0.5724], ["Si", 0.1222, 0.5284, 0.5241], ["N", 0.7174, 0.5311, 0.7734], ["Si", 0.7833, 0.3254, 0.5472], ["O", 0.5314, 0.1284, 0.5361], ["O", 0.9923, 0.672, 0.8313], ["Si", 0.0435, 0.5708, 0.7251], ["N", 0.9828, 0.5405, 0.6805], ["N", 0.0673, 0.3458, 0.7578], ["Si", 0.94, 0.5814, 0.9283], ["O", 0.786, 0.8863, 0.505], ["Si", 0.531, 0.7124, 0.8441], ["Si", 0.054, 0.2164, 0.7524], ["Si", 0.9497, 0.4018, 0.7745], ["O", 0.1362, 0.1262, 0.7367], ["N", 0.6356, 0.6141, 0.5067], ["O", 0.0947, 0.2348, 0.6559], ["Si", 0.0189, 0.7508, 0.6373], ["Si", 0.8332, 0.827, 0.7953], ["O", 0.2064, 0.0141, 0.4822], ["Si", 0.5961, 0.9186, 0.7887], ["Si", 0.5828, 0.5741, 0.7645], ["Si", 0.0949, 0.1478, 0.869], ["N", 0.2704, 0.0081, 0.956], ["N", 0.2715, 0.8857, 0.8998], ["N", 0.3702, 0.132, 0.7881], ["N", 0.248, 0.7877, 0.5028], ["N", 0.6729, 0.7257, 0.6478], ["O", 0.0349, 0.0813, 0.6094], ["Si", 0.2982, 0.8418, 0.8527], ["O", 0.8145, 0.0854, 0.6308], ["Si", 0.3741, 0.9404, 0.9328], ["N", 0.248, 0.8046, 0.6697], ["Si", 0.686, 0.9733, 0.5114], ["N", 0.3928, 0.7291, 0.8628], ["O", 0.0575, 0.4266, 0.6168], ["N", 0.9039, 0.9558, 0.568], ["Si", 0.2737, 0.0724, 0.8146], ["N", 0.9798, 0.273, 0.9554], ["N", 0.2906, 0.9857, 0.6136], ["N", 0.0962, 0.077, 0.913], ["O", 0.9946, 0.8735, 0.8731], ["O", 0.1122, 0.8467, 0.9465], ["Si", 0.7045, 0.3258, 0.8794], ["O", 0.8432, 0.3346, 0.7577], ["N", 0.0773, 0.5986, 0.4805], ["Si", 0.2996, 0.7034, 0.5387], ["O", 0.386, 0.9104, 0.4573], ["O", 0.5732, 0.9192, 0.5258], ["N", 0.0319, 0.6496, 0.957], ["O", 0.8804, 0.4849, 0.9551], ["O", 0.5618, 0.5373, 0.6657], ["Si", 0.6877, 0.867, 0.6563], ["O", 0.3975, 0.4097, 0.6849], ["N", 0.4823, 0.9739, 0.9008], ["Si", 0.4827, 0.538, 0.6229], ["Si", 0.258, 0.7071, 0.6302], ["N", 0.94, 0.3301, 0.4721], ["Si", 0.9136, 0.9076, 0.5207], ["Si", 0.8275, 0.0581, 0.6816], ["O", 0.7545, 0.6703, 0.5678], ["N", 0.9853, 0.5076, 0.8884], ["O", 0.0875, 0.1844, 0.5137], ["N", 0.1594, 0.0166, 0.6734], ["Si", 0.3767, 0.6543, 0.9082], ["Si", 0.7547, 0.5811, 0.5316], ["Si", 0.412, 0.0565, 0.625], ["Si", 0.1389, 0.7132, 0.9345], ["Si", 0.4648, 0.0345, 0.8565], ["N", 0.955, 0.9029, 0.8004], ["N", 0.6945, 0.9911, 0.9384], ["O", 0.4627, 0.1663, 0.8691], ["N", 0.3507, 0.5863, 0.6358], ["O", 0.6826, 0.3942, 0.8391], ["Si", 0.6283, 0.1985, 0.7099], ["O", 0.7652, 0.4568, 0.5481], ["N", 0.752, 0.1697, 0.7988], ["O", 0.885, 0.0895, 0.9313], ["Si", 0.1711, 0.9578, 0.9263], ["O", 0.719, 0.9006, 0.6095], ["Si", 0.0077, 0.298, 0.514], ["Si", 0.5133, 0.9896, 0.6985], ["N", 0.1706, 0.8197, 0.825], ["N", 0.3533, 0.9673, 0.8356], ["Si", 0.9342, 0.9704, 0.8459], ["N", 0.7154, 0.2579, 0.5096], ["Si", 0.7681, 0.6965, 0.8721], ["O", 0.5688, 0.8855, 0.677], ["Si", 0.1442, 0.3485, 0.6418], ["Si", 0.14, 0.7785, 0.7073], ["Si", 0.652, 0.1797, 0.5439], ["Si", 0.0332, 0.9652, 0.5871], ["N", 0.3919, 0.0121, 0.6749], ["N", 0.5118, 0.4722, 0.747], ["O", 0.0307, 0.5959, 0.5504], ["O", 0.5448, 0.8167, 0.8132], ["Si", 0.7927, 0.0018, 0.5948], ["N", 0.1246, 0.654, 0.63], ["O", 0.6579, 0.7481, 0.9674], ["Si", 0.8184, 0.5993, 0.7511], ["O", 0.1012, 0.3966, 0.5223], ["O", 0.8392, 0.7254, 0.7656], ["Si", 0.3436, 0.4409, 0.5235], ["Si", 0.6014, 0.6755, 0.9329], ["O", 0.6657, 0.0472, 0.4735], ["N", 0.5713, 0.6011, 0.816], ["O", 0.7763, 0.5386, 0.6306], ["Si", 0.0845, 0.5306, 0.6468], ["Si", 0.9763, 0.6595, 0.5119], ["Si", 0.0862, 0.0126, 0.7155], ["O", 0.1639, 0.0163, 0.797], ["Si", 0.3801, 0.314, 0.5997], ["N", 0.5321, 0.15, 0.9481], ["O", 0.0538, 0.8552, 0.6113], ["Si", 0.7095, 0.0988, 0.835], ["O", 0.7619, 0.3273, 0.9738], ["Si", 0.5571, 0.0098, 0.9431], ["Si", 0.3029, 0.4625, 0.6583], ["N", 0.1359, 0.9708, 0.5534], ["N", 0.1185, 0.8913, 0.7391], ["N", 0.3588, 0.9592, 0.5373], ["O", 0.5756, 0.1019, 0.6834], ["O", 0.9446, 0.1501, 0.7626], ["O", 0.9764, 0.7906, 0.5168], ["O", 0.4319, 0.4051, 0.9635], ["N", 0.5801, 0.3442, 0.9054], ["Si", 0.1035, 0.9006, 0.7895], ["Si", 0.5183, 0.4224, 0.7034], ["N", 0.8037, 0.0148, 0.8606], ["N", 0.9463, 0.4252, 0.8241], ["N", 0.8366, 0.3385, 0.8955], ["O", 0.9145, 0.2937, 0.5496], ["O", 0.4069, 0.1903, 0.6127], ["N", 0.1405, 0.6587, 0.7303], ["N", 0.2641, 0.6473, 0.9391], ["O", 0.2144, 0.1508, 0.8484], ["N", 0.6302, 0.709, 0.8838], ["Si", 0.303, 0.917, 0.4933], ["Si", 0.862, 0.5847, 0.6647], ["Si", 0.515, 0.4545, 0.9284], ["Si", 0.9591, 0.373, 0.8709], ["Si", 0.8653, 0.347, 0.9459], ["Si", 0.0055, 0.1365, 0.9468], ["O", 0.1244, 0.7053, 0.8874], ["O", 0.0475, 0.2729, 0.8739], ["N", 0.9694, 0.0646, 0.6889], ["O", 0.4689, 0.4919, 0.5194], ["O", 0.7997, 0.7937, 0.841], ["Si", 0.7664, 0.6681, 0.6145], ["N", 0.5758, 0.0371, 0.8206], ["Si", 0.4955, 0.1018, 0.7751], ["N", 0.4714, 0.9271, 0.9704], ["Si", 0.6472, 0.6398, 0.6872], ["Si", 0.5476, 0.2076, 0.9034], ["N", 0.2749, 0.7713, 0.5832], ["O", 0.702, 0.2581, 0.5795]]}, "definitions": "The barrier for holes is the channel's valence edge less the insulator's, and that for electrons is the insulator's conduction edge less the channel's. By our own rule, the glass's valence edge passes over one filled level for every 20 anions, which in oxides usually puts it 0.2 to 0.7 eV under the highest, and with nitrogen can put it further. Its conduction edge passes over up to as many empty levels that are spread over fewer than ten atoms.", "run_times": ["r²SCAN and HSE06 on the channel's crystal in our DFT code (8 atoms): 52 s on 16 vCPUs (AMD EPYC).", "melt, quench and vibrations of the glass with PET-MAD, 6 runs (125 atoms): 1,807 to 3,124 s each on 4 vCPUs (AMD EPYC).", "r²SCAN relaxation of the glass in our DFT code, 5 runs (125 atoms): 89 to 434 s each on 16 vCPUs (AMD EPYC).", "levels of the glass in our DFT code, once with HSE06 and twice with dielectric-dependent PBE0, 5 runs (125 atoms): 281 to 481 s each on 16 vCPUs (AMD EPYC, Intel Xeon).", "r²SCAN relaxation of the glass in our DFT code, with no result: 279 s on 16 vCPUs (AMD EPYC).", "melt and quench of the insulator on the channel with PET-MAD, 10 runs (285 atoms): 1,287 to 1,804 s each on 16 vCPUs (AMD EPYC).", "r²SCAN relaxation of the stack in our DFT code, 10 runs (285 atoms): 273 to 1,124 s each on 16 vCPUs (AMD EPYC, Intel Xeon)."]}